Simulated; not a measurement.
{"formula": "Na2CaGe", "space_group": "Pmmn", "property": "band gap", "method": {"name": "HSE06, without phonons or spin–orbit coupling, but for the values that name the coupling", "program": "dft", "known_error": "In our tests on 27 semiconductors to which it gave under 1 eV, HSE06 missed the measured gap by 0.2 eV on average."}, "notes": ["HSE06's band edges were sought on its k-mesh, at points where the ground state's bands lie at or near their edges, and where its own levels pointed to a narrower gap. So a place that symmetry doesn't fix is usually taken from those bands, and is only rough.", "The change that spin–orbit coupling makes to the gap is from HSE06 made self-consistent with it.", "Coordinates of k are in the reciprocal axes of the conventional cell."], "structure": {"origin_choice": 2, "cell": {"a": 5.085, "b": 5.945, "c": 6.989}, "sites": [["Na", "4e", 0.25, 0.0054, 0.1169], ["Ca", "2a", 0.25, 0.25, 0.5497], ["Ge", "2b", 0.25, 0.75, 0.7153]], "relaxed_in": "r²SCAN", "starting_structure": "a calculated one from the Alexandria database"}, "values": {"band_gap_eV": 0.14, "gap_type": "indirect", "valence_top_at": "near k = (0, 0.41, 0.5)", "conduction_bottom_at": "Γ", "least_direct_gap_eV": 0.27, "least_direct_gap_at": "Γ", "band_gap_with_spin_orbit_eV": 0.13, "conduction_bottom_with_spin_orbit_at": "near k = (0, 0, 0.05)", "least_direct_gap_with_spin_orbit_eV": 0.26}, "ground_state": {"method": "r²SCAN", "program": "dft", "energy_above_hull_meV_per_atom": 69, "band_gap_eV": 0.16, "magnetic_order": "none"}, "run_times": {"this_property": ["HSE06 single point with band energies, 9 runs (8 atoms): from 11 s (54 k-points, bands at 9 k-points) to 33 s (72 k-points, bands at 5 k-points) on 16 vCPUs, summing to 3.3 min.", "r²SCAN+SOC single point with band energies (8 atoms, 72 k-points, with a search for the band edges over many further k-points): 5 s on 16 vCPUs (AMD EPYC).", "HSE06+SOC single point with band energies, 5 runs (8 atoms, 54 k-points): from 79 s (bands at 4 k-points) to 3.4 min (bands at 7 k-points) on 16 vCPUs, summing to 12 min.", "Together these used 4.1 vCPU-hours."]}}